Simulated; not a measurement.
{"formula": "Gd7LuO12", "space_group": "I2_12_12_1", "property": "infrared spectrum", "method": {"name": "r²SCAN, from the harmonic vibrations at Γ and the Born charges, with those charges from Berry phases, and with the electronic permittivity in HSE06", "program": "dft", "known_error": "In our tests of r²SCAN on 200 measured infrared and Raman lines of 41 crystals, half of the frequencies were within 1.6% and nine in ten within 7%, soft ones worst, but no intensity was compared with a measurement; none of those tests was on a magnet."}, "notes": ["By symmetry, the optical modes are 27A, seen in Raman spectra alone; and 30B1 + 30B2 + 30B3, seen in both Raman and infrared spectra.", "Only a few kinds of bond are examined in naming a mode's motion, so it may also stretch others.", "The lines are at their harmonic, transverse frequencies. Stability away from Γ wasn't calculated. Intensities are areas, averaged over directions and for a mole of the formula as it's written. A relative one has the largest as 100, and is null where symmetry forbids the line. Brackets give the direction of the field that is absorbed. Only the main shares of the kinetic energy are given.", "The remaining notes are on the crystal's structure and ground state.", "The gap in r²SCAN is typically 20 to 30% too narrow, by our tests.", "r²SCAN can choose the wrong magnetic order, or give one to a crystal that really has none."], "caution": "Some of these results are doubtful; see the notes after them.", "structure": {"cell": {"a": 10.739, "b": 10.742, "c": 10.755}, "sites": [["Gd", "4a", 0.0312, 0, 0.25], ["Gd", "4b", 0.25, 0.4706, 0], ["Gd", "4b", 0.25, 0.9683, 0], ["Gd", "4c", 0, 0.25, 0.0297], ["Gd", "4c", 0, 0.25, 0.5332], ["Gd", "8d", 0.2471, 0.2494, 0.7518], ["Lu", "4a", 0.5324, 0, 0.25], ["O", "8d", 0.1049, 0.3543, 0.877], ["O", "8d", 0.1107, 0.1518, 0.3794], ["O", "8d", 0.1169, 0.1055, 0.6537], ["O", "8d", 0.1215, 0.3906, 0.1502], ["O", "8d", 0.1498, 0.38, 0.6121], ["O", "8d", 0.1508, 0.1209, 0.1084]], "relaxed_in": "r²SCAN", "starting_structure": "a guess, made by putting other elements into another crystal's structure, and relaxing or resizing it with learned potentials"}, "values": {"infrared_active_lines": 90, "strongest_line_cm-1": 263, "its_intensity_km_per_mol": 2380, "total_intensity_km_per_mol": 16361, "highest_polar_longitudinal_frequency_cm-1": 600, "lines": [{"frequency_cm-1": 79, "symmetry": "A", "relative_intensity": null, "raman_active": true, "kinetic_energy": "Gd 92%"}, {"frequency_cm-1": 84, "symmetry": "B3 (∥ a)", "relative_intensity": 0, "raman_active": true, "kinetic_energy": "Gd 95%"}, {"frequency_cm-1": 85, "symmetry": "B1 (∥ c)", "relative_intensity": 0, "raman_active": true, "kinetic_energy": "Gd 84%"}, {"frequency_cm-1": 86, "symmetry": "B2 (∥ b)", "relative_intensity": 0, "raman_active": true, "kinetic_energy": "Gd 93%"}, {"frequency_cm-1": 93, "symmetry": "A", "relative_intensity": null, "raman_active": true, "kinetic_energy": "Gd 76%, Lu 20%"}, {"frequency_cm-1": 94, "symmetry": "B3 (∥ a)", "relative_intensity": 0, "raman_active": true, "kinetic_energy": "Gd 92%"}, {"frequency_cm-1": 94, "symmetry": "B2 (∥ b)", "relative_intensity": 0, "raman_active": true, "kinetic_energy": "Gd 74%, Lu 21%"}, {"frequency_cm-1": 95, "symmetry": "A", "relative_intensity": null, "raman_active": true, "kinetic_energy": "Gd 90%"}, {"frequency_cm-1": 96, "symmetry": "B1 (∥ c)", "relative_intensity": 0, "raman_active": true, "kinetic_energy": "Gd 63%, Lu 32%"}, {"frequency_cm-1": 98, "symmetry": "B3 (∥ a)", "relative_intensity": 0, "raman_active": true, "kinetic_energy": "Gd 73%, Lu 23%"}, {"frequency_cm-1": 98, "symmetry": "B1 (∥ c)", "relative_intensity": 0, "raman_active": true, "kinetic_energy": "Gd 64%, Lu 32%"}, {"frequency_cm-1": 99, "symmetry": "B2 (∥ b)", "relative_intensity": 0, "raman_active": true, "kinetic_energy": "Gd 85%"}, {"frequency_cm-1": 111, "symmetry": "B2 (∥ b)", "relative_intensity": 0, "raman_active": true, "kinetic_energy": "Gd 88%"}, {"frequency_cm-1": 113, "symmetry": "B1 (∥ c)", "relative_intensity": 0, "raman_active": true, "kinetic_energy": "Gd 92%"}, {"frequency_cm-1": 113, "symmetry": "B3 (∥ a)", "relative_intensity": 0, "raman_active": true, "kinetic_energy": "Gd 97%"}, {"frequency_cm-1": 115, "symmetry": "A", "relative_intensity": null, "raman_active": true, "kinetic_energy": "Gd 77%, Lu 18%"}, {"frequency_cm-1": 121, "symmetry": "B2 (∥ b)", "relative_intensity": 0, "raman_active": true, "kinetic_energy": "Gd 82%"}, {"frequency_cm-1": 122, "symmetry": "B3 (∥ a)", "relative_intensity": 0, "raman_active": true, "kinetic_energy": "Gd 93%"}, {"frequency_cm-1": 122, "symmetry": "B1 (∥ c)", "relative_intensity": 0, "raman_active": true, "kinetic_energy": "Gd 74%, Lu 23%"}, {"frequency_cm-1": 129, "symmetry": "B1 (∥ c)", "relative_intensity": 0, "raman_active": true, "kinetic_energy": "Gd 96%"}, {"frequency_cm-1": 129, "symmetry": "B2 (∥ b)", "relative_intensity": 0, "raman_active": true, "kinetic_energy": "Gd 73%, Lu 26%"}, {"frequency_cm-1": 129, "symmetry": "B3 (∥ a)", "relative_intensity": 0, "raman_active": true, "kinetic_energy": "Gd 75%, Lu 24%"}, {"frequency_cm-1": 133, "symmetry": "B1 (∥ c)", "relative_intensity": 0, "raman_active": true, "kinetic_energy": "Gd 97%"}, {"frequency_cm-1": 133, "symmetry": "B2 (∥ b)", "relative_intensity": 0, "raman_active": true, "kinetic_energy": "Gd 60%, Lu 37%"}, {"frequency_cm-1": 136, "symmetry": "B3 (∥ a)", "relative_intensity": 0, "raman_active": true, "kinetic_energy": "Gd 95%"}, {"frequency_cm-1": 142, "symmetry": "B1 (∥ c)", "relative_intensity": 0, "raman_active": true, "kinetic_energy": "Gd 91%"}, {"frequency_cm-1": 142, "symmetry": "B2 (∥ b)", "relative_intensity": 0, "raman_active": true, "kinetic_energy": "Gd 66%, Lu 31%"}, {"frequency_cm-1": 143, "symmetry": "A", "relative_intensity": null, "raman_active": true, "kinetic_energy": "Gd 66%, Lu 30%"}, {"frequency_cm-1": 144, "symmetry": "B3 (∥ a)", "relative_intensity": 0, "raman_active": true, "kinetic_energy": "Gd 93%"}, {"frequency_cm-1": 146, "symmetry": "A", "relative_intensity": null, "raman_active": true, "kinetic_energy": "Gd 93%"}, {"frequency_cm-1": 169, "symmetry": "A", "relative_intensity": null, "raman_active": true, "kinetic_energy": "Gd 86%"}, {"frequency_cm-1": 169, "symmetry": "B1 (∥ c)", "relative_intensity": 0, "raman_active": true, "kinetic_energy": "Gd 64%, Lu 32%"}, {"frequency_cm-1": 172, "symmetry": "B3 (∥ a)", "relative_intensity": 0, "raman_active": true, "kinetic_energy": "Gd 79%, Lu 15%"}, {"frequency_cm-1": 175, "symmetry": "B2 (∥ b)", "relative_intensity": 0, "raman_active": true, "kinetic_energy": "Gd 84%"}, {"frequency_cm-1": 177, "symmetry": "A", "relative_intensity": null, "raman_active": true, "kinetic_energy": "Gd 89%"}, {"frequency_cm-1": 177, "symmetry": "B3 (∥ a)", "relative_intensity": 1, "raman_active": true, "kinetic_energy": "Gd 91%"}, {"frequency_cm-1": 177, "symmetry": "B1 (∥ c)", "relative_intensity": 0, "raman_active": true, "kinetic_energy": "Gd 86%"}, {"frequency_cm-1": 178, "symmetry": "B1 (∥ c)", "relative_intensity": 0, "raman_active": true, "kinetic_energy": "Gd 73%, Lu 22%"}, {"frequency_cm-1": 178, "symmetry": "B2 (∥ b)", "relative_intensity": 0, "raman_active": true, "kinetic_energy": "Gd 87%"}, {"frequency_cm-1": 180, "symmetry": "B3 (∥ a)", "relative_intensity": 0, "raman_active": true, "kinetic_energy": "Gd 94%"}, {"frequency_cm-1": 181, "symmetry": "A", "relative_intensity": null, "raman_active": true, "kinetic_energy": "Gd 95%"}, {"frequency_cm-1": 183, "symmetry": "B2 (∥ b)", "relative_intensity": 0, "raman_active": true, "kinetic_energy": "Gd 93%"}, {"frequency_cm-1": 217, "symmetry": "B2 (∥ b)", "relative_intensity": 0, "raman_active": true, "kinetic_energy": "Gd 87%"}, {"frequency_cm-1": 217, "symmetry": "B1 (∥ c)", "relative_intensity": 0, "raman_active": true, "kinetic_energy": "Gd 90%"}, {"frequency_cm-1": 218, "symmetry": "B3 (∥ a)", "relative_intensity": 0, "raman_active": true, "kinetic_energy": "Gd 93%"}, {"frequency_cm-1": 256, "symmetry": "B1 (∥ c)", "relative_intensity": 89, "raman_active": true, "kinetic_energy": "O 89%", "motion": "stretches Gd–O"}, {"frequency_cm-1": 258, "symmetry": "B2 (∥ b)", "relative_intensity": 97, "raman_active": true, "kinetic_energy": "O 89%", "motion": "stretches Gd–O"}, {"frequency_cm-1": 263, "symmetry": "B3 (∥ a)", "relative_intensity": 100, "raman_active": true, "kinetic_energy": "O 87%", "motion": "stretches Gd–O"}, {"frequency_cm-1": 282, "symmetry": "B3 (∥ a)", "relative_intensity": 5, "raman_active": true, "kinetic_energy": "O 94%", "motion": "stretches Gd–O"}, {"frequency_cm-1": 284, "symmetry": "A", "relative_intensity": null, "raman_active": true, "kinetic_energy": "O 96%", "motion": "stretches Gd–O"}, {"frequency_cm-1": 289, "symmetry": "B3 (∥ a)", "relative_intensity": 3, "raman_active": true, "kinetic_energy": "O 96%", "motion": "stretches Gd–O"}, {"frequency_cm-1": 291, "symmetry": "B1 (∥ c)", "relative_intensity": 22, "raman_active": true, "kinetic_energy": "O 92%", "motion": "stretches Gd–O"}, {"frequency_cm-1": 292, "symmetry": "B1 (∥ c)", "relative_intensity": 0, "raman_active": true, "kinetic_energy": "O 97%"}, {"frequency_cm-1": 292, "symmetry": "B2 (∥ b)", "relative_intensity": 6, "raman_active": true, "kinetic_energy": "O 94%", "motion": "stretches Gd–O"}, {"frequency_cm-1": 293, "symmetry": "B2 (∥ b)", "relative_intensity": 4, "raman_active": true, "kinetic_energy": "O 96%", "motion": "stretches Gd–O"}, {"frequency_cm-1": 295, "symmetry": "B1 (∥ c)", "relative_intensity": 9, "raman_active": true, "kinetic_energy": "O 97%", "motion": "stretches Gd–O"}, {"frequency_cm-1": 301, "symmetry": "B2 (∥ b)", "relative_intensity": 5, "raman_active": true, "kinetic_energy": "O 97%", "motion": "stretches Gd–O"}, {"frequency_cm-1": 303, "symmetry": "B1 (∥ c)", "relative_intensity": 6, "raman_active": true, "kinetic_energy": "O 96%", "motion": "stretches Gd–O"}, {"frequency_cm-1": 303, "symmetry": "A", "relative_intensity": null, "raman_active": true, "kinetic_energy": "O 98%"}, {"frequency_cm-1": 303, "symmetry": "B3 (∥ a)", "relative_intensity": 2, "raman_active": true, "kinetic_energy": "O 97%", "motion": "stretches Gd–O"}, {"frequency_cm-1": 305, "symmetry": "B2 (∥ b)", "relative_intensity": 25, "raman_active": true, "kinetic_energy": "O 95%", "motion": "stretches Gd–O"}, {"frequency_cm-1": 308, "symmetry": "B3 (∥ a)", "relative_intensity": 23, "raman_active": true, "kinetic_energy": "O 95%", "motion": "stretches Gd–O"}, {"frequency_cm-1": 313, "symmetry": "A", "relative_intensity": null, "raman_active": true, "kinetic_energy": "O 99%", "motion": "stretches Gd–O"}, {"frequency_cm-1": 325, "symmetry": "B1 (∥ c)", "relative_intensity": 3, "raman_active": true, "kinetic_energy": "O 98%"}, {"frequency_cm-1": 325, "symmetry": "B3 (∥ a)", "relative_intensity": 14, "raman_active": true, "kinetic_energy": "O 97%", "motion": "stretches Gd–O"}, {"frequency_cm-1": 327, "symmetry": "B2 (∥ b)", "relative_intensity": 0, "raman_active": true, "kinetic_energy": "O 99%", "motion": "stretches Gd–O"}, {"frequency_cm-1": 328, "symmetry": "A", "relative_intensity": null, "raman_active": true, "kinetic_energy": "O 98%", "motion": "stretches Gd–O"}, {"frequency_cm-1": 329, "symmetry": "B3 (∥ a)", "relative_intensity": 0, "raman_active": true, "kinetic_energy": "O 98%", "motion": "stretches Gd–O"}, {"frequency_cm-1": 331, "symmetry": "B2 (∥ b)", "relative_intensity": 3, "raman_active": true, "kinetic_energy": "O 98%", "motion": "stretches Gd–O"}, {"frequency_cm-1": 331, "symmetry": "A", "relative_intensity": null, "raman_active": true, "kinetic_energy": "O 98%", "motion": "stretches Gd–O"}, {"frequency_cm-1": 332, "symmetry": "B1 (∥ c)", "relative_intensity": 7, "raman_active": true, "kinetic_energy": "O 98%", "motion": "stretches Gd–O"}, {"frequency_cm-1": 336, "symmetry": "B3 (∥ a)", "relative_intensity": 65, "raman_active": true, "kinetic_energy": "O 94%", "motion": "stretches Gd–O"}, {"frequency_cm-1": 338, "symmetry": "B2 (∥ b)", "relative_intensity": 71, "raman_active": true, "kinetic_energy": "O 94%", "motion": "stretches Gd–O"}, {"frequency_cm-1": 342, "symmetry": "B1 (∥ c)", "relative_intensity": 80, "raman_active": true, "kinetic_energy": "O 94%", "motion": "stretches Gd–O"}, {"frequency_cm-1": 345, "symmetry": "A", "relative_intensity": null, "raman_active": true, "kinetic_energy": "O 97%", "motion": "stretches Gd–O"}, {"frequency_cm-1": 357, "symmetry": "B1 (∥ c)", "relative_intensity": 0, "raman_active": true, "kinetic_energy": "O 96%", "motion": "stretches Gd–O"}, {"frequency_cm-1": 360, "symmetry": "A", "relative_intensity": null, "raman_active": true, "kinetic_energy": "O 97%", "motion": "stretches Gd–O"}, {"frequency_cm-1": 362, "symmetry": "A", "relative_intensity": null, "raman_active": true, "kinetic_energy": "O 97%", "motion": "stretches Gd–O"}, {"frequency_cm-1": 362, "symmetry": "B2 (∥ b)", "relative_intensity": 0, "raman_active": true, "kinetic_energy": "O 97%", "motion": "stretches Gd–O"}, {"frequency_cm-1": 364, "symmetry": "B3 (∥ a)", "relative_intensity": 0, "raman_active": true, "kinetic_energy": "O 96%", "motion": "stretches Gd–O"}, {"frequency_cm-1": 367, "symmetry": "A", "relative_intensity": null, "raman_active": true, "kinetic_energy": "O 97%", "motion": "stretches Gd–O"}, {"frequency_cm-1": 371, "symmetry": "B2 (∥ b)", "relative_intensity": 0, "raman_active": true, "kinetic_energy": "O 97%", "motion": "stretches Gd–O"}, {"frequency_cm-1": 372, "symmetry": "B3 (∥ a)", "relative_intensity": 0, "raman_active": true, "kinetic_energy": "O 98%", "motion": "stretches Gd–O"}, {"frequency_cm-1": 375, "symmetry": "B1 (∥ c)", "relative_intensity": 0, "raman_active": true, "kinetic_energy": "O 97%", "motion": "stretches Gd–O"}, {"frequency_cm-1": 376, "symmetry": "A", "relative_intensity": null, "raman_active": true, "kinetic_energy": "O 96%", "motion": "stretches Gd–O"}, {"frequency_cm-1": 383, "symmetry": "B2 (∥ b)", "relative_intensity": 5, "raman_active": true, "kinetic_energy": "O 99%"}, {"frequency_cm-1": 385, "symmetry": "B1 (∥ c)", "relative_intensity": 3, "raman_active": true, "kinetic_energy": "O 99%", "motion": "stretches Gd–O"}, {"frequency_cm-1": 389, "symmetry": "B3 (∥ a)", "relative_intensity": 3, "raman_active": true, "kinetic_energy": "O 99%", "motion": "stretches Gd–O"}, {"frequency_cm-1": 397, "symmetry": "A", "relative_intensity": null, "raman_active": true, "kinetic_energy": "O 98%", "motion": "stretches Gd–O"}, {"frequency_cm-1": 410, "symmetry": "B3 (∥ a)", "relative_intensity": 0, "raman_active": true, "kinetic_energy": "O 98%", "motion": "stretches Gd–O"}, {"frequency_cm-1": 411, "symmetry": "B2 (∥ b)", "relative_intensity": 0, "raman_active": true, "kinetic_energy": "O 98%", "motion": "stretches Gd–O"}, {"frequency_cm-1": 413, "symmetry": "B1 (∥ c)", "relative_intensity": 0, "raman_active": true, "kinetic_energy": "O 98%", "motion": "stretches Gd–O"}, {"frequency_cm-1": 421, "symmetry": "A", "relative_intensity": null, "raman_active": true, "kinetic_energy": "O 98%", "motion": "stretches Gd–O"}, {"frequency_cm-1": 424, "symmetry": "B2 (∥ b)", "relative_intensity": 3, "raman_active": true, "kinetic_energy": "O 99%", "motion": "stretches Gd–O"}, {"frequency_cm-1": 427, "symmetry": "B1 (∥ c)", "relative_intensity": 0, "raman_active": true, "kinetic_energy": "O 99%", "motion": "stretches Gd–O"}, {"frequency_cm-1": 433, "symmetry": "B3 (∥ a)", "relative_intensity": 3, "raman_active": true, "kinetic_energy": "O 99%", "motion": "stretches Gd–O"}, {"frequency_cm-1": 441, "symmetry": "B3 (∥ a)", "relative_intensity": 0, "raman_active": true, "kinetic_energy": "O 99%", "motion": "stretches Gd–O"}, {"frequency_cm-1": 441, "symmetry": "B1 (∥ c)", "relative_intensity": 0, "raman_active": true, "kinetic_energy": "O 99%", "motion": "stretches Gd–O"}, {"frequency_cm-1": 442, "symmetry": "B2 (∥ b)", "relative_intensity": 0, "raman_active": true, "kinetic_energy": "O 99%", "motion": "stretches Gd–O"}, {"frequency_cm-1": 454, "symmetry": "B2 (∥ b)", "relative_intensity": 0, "raman_active": true, "kinetic_energy": "O 99%", "motion": "stretches Gd–O"}, {"frequency_cm-1": 456, "symmetry": "B3 (∥ a)", "relative_intensity": 0, "raman_active": true, "kinetic_energy": "O 99%", "motion": "stretches Gd–O"}, {"frequency_cm-1": 458, "symmetry": "B1 (∥ c)", "relative_intensity": 0, "raman_active": true, "kinetic_energy": "O 99%", "motion": "stretches Gd–O"}, {"frequency_cm-1": 488, "symmetry": "A", "relative_intensity": null, "raman_active": true, "kinetic_energy": "O 98%", "motion": "stretches Gd–O"}, {"frequency_cm-1": 509, "symmetry": "B2 (∥ b)", "relative_intensity": 0, "raman_active": true, "kinetic_energy": "O 97%", "motion": "stretches Gd–O"}, {"frequency_cm-1": 515, "symmetry": "B1 (∥ c)", "relative_intensity": 0, "raman_active": true, "kinetic_energy": "O 97%", "motion": "stretches Gd–O"}, {"frequency_cm-1": 516, "symmetry": "B3 (∥ a)", "relative_intensity": 0, "raman_active": true, "kinetic_energy": "O 98%", "motion": "stretches Gd–O"}, {"frequency_cm-1": 537, "symmetry": "B1 (∥ c)", "relative_intensity": 7, "raman_active": true, "kinetic_energy": "O 97%", "motion": "stretches Gd–O"}, {"frequency_cm-1": 539, "symmetry": "B3 (∥ a)", "relative_intensity": 7, "raman_active": true, "kinetic_energy": "O 97%", "motion": "stretches Gd–O"}, {"frequency_cm-1": 540, "symmetry": "B2 (∥ b)", "relative_intensity": 9, "raman_active": true, "kinetic_energy": "O 97%", "motion": "stretches Gd–O"}, {"frequency_cm-1": 548, "symmetry": "A", "relative_intensity": null, "raman_active": true, "kinetic_energy": "O 100%", "motion": "stretches Gd–O"}, {"frequency_cm-1": 553, "symmetry": "A", "relative_intensity": null, "raman_active": true, "kinetic_energy": "O 100%", "motion": "stretches Gd–O"}, {"frequency_cm-1": 559, "symmetry": "A", "relative_intensity": null, "raman_active": true, "kinetic_energy": "O 100%", "motion": "stretches Gd–O"}, {"frequency_cm-1": 566, "symmetry": "A", "relative_intensity": null, "raman_active": true, "kinetic_energy": "O 98%", "motion": "stretches Gd–O"}, {"frequency_cm-1": 569, "symmetry": "A", "relative_intensity": null, "raman_active": true, "kinetic_energy": "O 98%", "motion": "stretches Gd–O"}, {"frequency_cm-1": 570, "symmetry": "B3 (∥ a)", "relative_intensity": 0, "raman_active": true, "kinetic_energy": "O 98%", "motion": "stretches Gd–O"}, {"frequency_cm-1": 572, "symmetry": "B1 (∥ c)", "relative_intensity": 0, "raman_active": true, "kinetic_energy": "O 98%", "motion": "stretches Gd–O"}, {"frequency_cm-1": 576, "symmetry": "B2 (∥ b)", "relative_intensity": 0, "raman_active": true, "kinetic_energy": "O 98%", "motion": "stretches Gd–O"}]}, "ground_state": {"method": "r²SCAN", "program": "dft", "energy_above_hull_meV_per_atom": 4, "magnetic_order": "ferrimagnetic"}, "notes_on_the_results": {"notes": ["The field's k-mesh was a little too coarse. So HSE06's response is corrected by half of the change that PBEsol shows from that mesh to a converged one, since HSE06's electronic permittivity changed by about that share in our tests. Uncorrected, the mean electronic permittivity is 3.68. In our tests HSE06's electronic permittivity was 5% below the measured one in MnO, and 7 to 25% below PBEsol+U's in four oxides.", "The second strongest line, at 258 cm⁻¹, is 97% as strong as the strongest, so a small error could make them change places.", "The Born charges, as means over directions and each element's atoms, are 3.82 for Gd, 3.57 for Lu and −2.52 for O. A line's dipole needn't follow from the mean Born charges, since their principal values run from 2.93 to 4.46 for Gd."]}, "run_times": {"this_property": ["r²SCAN finite-difference Γ-point phonons with their ground state (40 atoms, 3×3×3 k-mesh, spin-polarised): 75 min on 16 vCPUs (AMD EPYC).", "r²SCAN single point with Berry-phase polarisation, 61 runs (40 atoms, 3×3×3 k-mesh, spin-polarised): 6.4 to 12 min each on 16 vCPUs (AMD EPYC), summing to 8.8 h.", "HSE06 single point (40 atoms, 4 k-points, spin-polarised): 78 s on 16 vCPUs (AMD EPYC).", "HSE06 DFPT permittivity and Born charges with their ground state (40 atoms, 4 k-points, spin-polarised): 37 min on 32 vCPUs (AMD EPYC).", "PBEsol single point, 2 runs (40 atoms, spin-polarised): 29 s (3×3×3 k-mesh) and 64 s (72 k-points) on 16 vCPUs (AMD EPYC).", "PBEsol single point with band energies, 2 runs (40 atoms, 72 k-points, spin-polarised): 70 s (bands at 8 k-points) and 2.1 min (bands at 38 k-points) on 16 vCPUs (AMD EPYC).", "PBEsol DFPT permittivity and Born charges with their ground state, 2 runs (40 atoms, spin-polarised): 5.7 min (4 k-points) and 34 min (3×3×3 k-mesh) on 16 vCPUs (AMD EPYC).", "Together these used 192 vCPU-hours."]}}